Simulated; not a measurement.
{"formula": "V2CuGa", "space_group": "P4/mmm", "property": "magnetocrystalline anisotropy and orbital moments", "method": {"name": "r²SCAN with spin–orbit coupling, in the projected form, by second variation, summed by tetrahedra, without the spins' canting", "program": "dft", "known_error": "On 20 ferromagnetic metals in our tests, given their measured structures and orders, it had the measured easy direction for 16 and the anisotropy constant within a factor of two for 10, but another order can reverse its sign. r²SCAN has no unique form for spins that can tilt. On 60 random magnets with small cells, in the DFT code but with smearing, older PAW data and coarser k-meshes, the spin–orbit part in its multicollinear form, which we trust less, differed from the projected form's by a median of 21%, and had the other sign for 6."}, "notes": ["In the calculated order, spins are opposed in all of the V–V pairs at 2.56 Å and in none at 3.62 Å. The real crystal's pattern can be another.", "The anisotropy is for 0 K, and includes the dipolar energy. We haven't tested the orbital moments against measurements.", "The remaining notes are on the crystal's structure and ground state.", "r²SCAN can give a metal moments that are too large, or that the real one lacks, and can choose the wrong order."], "values": {"anisotropy_constant_MJ_per_m3": 0.11, "anisotropy_energy_meV_per_magnetic_atom": 0.018, "easy_axis": "c", "direction_is_clear_of_the_k_point_error": true, "orbital_moments_μB": {"spins along c": {"V": -0.017}, "spins along a": {"V": -0.019}}}, "structure": {"cell": {"a": 3.619, "c": 4.074}, "sites": [["V", "2e", 0, 0.5, 0.5], ["Cu", "1a", 0, 0, 0], ["Ga", "1c", 0.5, 0.5, 0]], "relaxed_in": "r²SCAN", "starting_structure": "a calculated one from the Alexandria database"}, "ground_state": {"method": "r²SCAN", "program": "dft", "energy_above_hull_meV_per_atom": 0, "magnetic_order": "antiferromagnetic"}, "notes_on_the_results": {"notes": ["Spin–orbit coupling is added to the collinear state by second variation. In r²SCAN the spin moments within atomic spheres are V ±1.41 μB.", "The easy axis is c. Spins at right angles to it, along a, cost 0.0178 meV per magnetic atom more, so K = 0.107 MJ/m³, to within about 0.004 from the k-points and how they are summed.", "In meV per magnetic atom, the energy along a less that along c is made of +0.0028 from spin–orbit coupling in second variation with smearing, +0.0004 from removing the smearing and +0.0145 from the dipolar fields between the atoms (without a sample's shape). Half the change in each element's spin–orbit energy is V +0.0043, Cu −0.0031, Ga +0.0017. That splits what two elements cause together equally between them, and would add up to the first part if second order were exact.", "Orbital moments are means over a site's atoms, projected on orthogonalised (Löwdin) atomic orbitals, in second variation, and positive where parallel to the atom's spin.", "The dipolar part is summed over the spin density of the run without spin–orbit coupling. It leaves out each atom's field on itself, taking an atom to be all the points that lie nearest to it. With touching spheres as the atoms, it would be +0.0168 meV per magnetic atom, in place of +0.0145.", "In its projected form, r²SCAN sees the spin density only along the direction that is being tested, so a tilt of the spins away from that direction has no exchange field. Symmetry lets the spins cant when they lie along some of these directions. The projected form leaves out the energy of that canting, which can exceed the whole anisotropy, and reverse its sign.", "The finest k-mesh has 3,456 points. The directions' energies are summed on it by tetrahedra, which have no smearing but converge more slowly with the k-mesh. The density, the spin and orbital moments and the elements' shares have a Gaussian smearing of 0.1 eV. The PAW data and the cutoff, of 495 eV, are the defaults of the DFT code."]}, "run_times": {"this_property": ["r²SCAN single point (8 atoms, 432 k-points, spin-polarised): 27 s on 4 vCPUs (Intel Xeon).", "NumPy and SciPy, dipolar sum over the spin density: 4 s on 4 vCPUs (Intel Xeon).", "r²SCAN single point with force-theorem magnetic anisotropy, continued from the converged state (8 atoms, 432 k-points, 3,456-point k-mesh for the non-self-consistent bands, spin-polarised): 4.3 min on 4 vCPUs (Intel Xeon).", "Together these used 19 vCPU-minutes."]}}